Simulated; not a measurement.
{"formula": "Co2Sb3Te", "space_group": "Pm", "property": "plasma frequency and Fermi velocity", "method": {"name": "r²SCAN", "program": "The DFT code and BoltzTraP2 26.3.1", "known_error": "In our tests on 28 metals, its plasma frequencies missed the measured ones by 13% in the median and were mostly too high, most of all in the magnets Fe and FeSn, at 1.7 and 2.6 times the measured."}, "notes": ["BoltzTraP2 interpolated the bands from 1220 irreducible k-points. The sums over the Fermi surface are at 300 K, without spin–orbit coupling. The plasma frequency is Drude's, unscreened. All electrons are taken to have one mean free path λ, which isn't calculated. Correlations that make electrons heavier are left out.", "The remaining notes are on the crystal's structure and ground state.", "r²SCAN puts the magnetic metals Cr, Fe and Co too low in energy beside many of their compounds, so this crystal's energy above the hull may be too high."], "values": {"plasma_frequency_eV": 2.89, "rms_fermi_velocity_1e5_m_per_s": 5.26, "resistivity_times_mean_free_path_1e-16_ohm_m2": 31.6, "lowest_plasma_frequency_eV": 2.03, "highest_plasma_frequency_eV": 3.85, "resistivity_times_mean_free_path_along_best_axis_1e-16_ohm_m2": 18.6, "resistivity_times_mean_free_path_along_worst_axis_1e-16_ohm_m2": 61.8}, "structure": {"cell": {"a": 5.341, "b": 3.672, "c": 6.284, "beta": 90.59}, "sites": [["Co", "1a", 0, 0, 0], ["Co", "1b", 0.4959, 0.5, 0.4974], ["Sb", "1a", 0.2087, 0, 0.6397], ["Sb", "1a", 0.7869, 0, 0.358], ["Sb", "1b", 0.719, 0.5, 0.8531], ["Te", "1b", 0.2887, 0.5, 0.1357]], "relaxed_in": "r²SCAN", "starting_structure": "a guess, made by putting other elements into another crystal's structure, and relaxing or resizing it with learned potentials"}, "ground_state": {"method": "r²SCAN", "program": "dft", "energy_above_hull_meV_per_atom": 18, "magnetic_order": "none"}, "notes_on_the_results": {"notes": ["The plasma frequency is 3.85 eV along b, 2.49 at 15° from the normal to the bc plane and 2.03 at 15° from c, with a root mean square of 2.89. On their own k-mesh, these sums have 0.24 states per eV and atom at the Fermi level.", "The resistivity times λ is 18.6 × 10⁻¹⁶ Ω m² along b, 40.2 at 13° from the normal to the bc plane and 61.8 at 13° from c, with a harmonic mean of 31.6."]}, "run_times": {"this_property": ["r²SCAN single point with band energies (6 atoms, 360 k-points, bands at 171 k-points): 25 s on 4 vCPUs (AMD EPYC).", "r²SCAN single point with band energies, 4 runs (6 atoms, 360 k-points): from 15 s (bands at 448 k-points) to 25 s (bands at 1,220 k-points) on 16 vCPUs (AMD EPYC), summing to 74 s.", "BoltzTraP2, band interpolation and Boltzmann transport, 3 runs (6 atoms): from 3 s (6 bands, 171 irreducible k-points) to 8 s (5 bands, 1,220 irreducible k-points) on 4 vCPUs, summing to 14 s.", "Together these used 22 vCPU-minutes."]}}